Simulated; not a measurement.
{"formula": "Mg2GaAl", "space_group": "C2/m", "property": "plasma frequency and Fermi velocity", "method": {"name": "r²SCAN", "program": "The DFT code and BoltzTraP2 26.3.1", "known_error": "In our tests on 28 metals, its plasma frequencies missed the measured ones by 13% in the median and were mostly too high, most of all in the magnets Fe and FeSn, at 1.7 and 2.6 times the measured."}, "notes": ["BoltzTraP2 interpolated the bands from 8438 irreducible k-points. The sums over the Fermi surface are at 300 K, without spin–orbit coupling. The plasma frequency is Drude's, unscreened. All electrons are taken to have one mean free path λ, which isn't calculated. Correlations that make electrons heavier are left out."], "structure": {"cell": {"a": 9.353, "b": 4.234, "c": 8.526, "beta": 117.77}, "sites": [["Mg", "2a", 0, 0, 0], ["Mg", "2c", 0, 0, 0.5], ["Mg", "4i", 0.4866, 0, 0.2423], ["Ga", "4i", 0.2538, 0, 0.8606], ["Al", "4i", 0.2483, 0, 0.3814]], "relaxed_in": "r²SCAN", "starting_structure": "a calculated one from the Alexandria database"}, "values": {"plasma_frequency_eV": 8.21, "rms_fermi_velocity_1e5_m_per_s": 11.6, "resistivity_times_mean_free_path_1e-16_ohm_m2": 8.93, "lowest_plasma_frequency_eV": 7.63, "highest_plasma_frequency_eV": 8.49, "resistivity_times_mean_free_path_along_best_axis_1e-16_ohm_m2": 8.44, "resistivity_times_mean_free_path_along_worst_axis_1e-16_ohm_m2": 10.0}, "ground_state": {"method": "r²SCAN", "program": "dft", "energy_above_hull_meV_per_atom": 55, "magnetic_order": "none"}, "notes_on_the_results": {"notes": ["The plasma frequency is 8.49 eV at 4° from c, 8.48 along b and 7.63 at 4° from the normal to the bc plane, with a root mean square of 8.21. On their own k-mesh, these sums have 0.36 states per eV and atom at the Fermi level.", "The resistivity times λ is 8.44 × 10⁻¹⁶ Ω m² along b, 8.50 at 6° from c and 10.0 at 6° from the normal to the bc plane, with a harmonic mean of 8.93."]}, "run_times": {"this_property": ["r²SCAN single point with band energies, 12 runs (8 atoms, 324 k-points): from 8 s (bands at 134 k-points) to 32 s (bands at 2,812 k-points) on 16 vCPUs (AMD EPYC), summing to 3.0 min.", "BoltzTraP2, band interpolation and Boltzmann transport, 4 runs (8 atoms, 6 bands): from 8 s (134 irreducible k-points) to 62 s (3,120 irreducible k-points) on 4 vCPUs (AMD EPYC), summing to 1.8 min.", "BoltzTraP2, band interpolation and Boltzmann transport (8 atoms, 6 bands, 8,438 irreducible k-points): 3.5 min on 32 vCPUs (AMD EPYC).", "Together these used 2.8 vCPU-hours."]}}